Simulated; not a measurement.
{"formula": "Cu2CdSiS4", "space_group": "Pmn2_1", "property": "relaxed structure and ground state", "method": {"name": "r²SCAN+D3", "program": "dft", "in_general": "The crystal is relaxed with density functional theory in a plane-wave PAW code, using r²SCAN+D3, with spin. That is r²SCAN, a meta-GGA functional, with the D3(BJ) correction for dispersion forces. DFT starts from a learned potential's guess (PET-MAD or PET-OMat) where that lies near the starting structure, and from the starting structure too where the guess goes far. A few collinear magnetic orders are tried wherever a moment survives, and the relaxation keeps the starting symmetry unless such an order lowers it. All this is at 0 K, for perfectly ordered crystals, without zero-point energy, spin–orbit coupling or a Hubbard U. D3 adds an attraction between pairs of atoms, whose strength goes by their elements and their numbers of neighbours. It is used with Becke–Johnson damping and without its three-body term. D4 has one, but its pair terms differ too, since they depend on charges and have other fitted numbers. In the binding between layers, chains or molecules, that difference outweighed the triples in about half of 38 crystals that we compared. For some elements the pairs' strength can change abruptly with the number of neighbours, which put steps of up to 75 meV per atom in the energies of their measured crystals as we scaled the cells. Such steps turned up with Cr, Mn, Fe, Co, Ni, Ge, Mo, Tc, Ru, Pd, In, Sn, W, Re, Tl and Pb, though seldom with some of them."}, "structure": {"cell": {"a": 7.569, "b": 6.397, "c": 6.208}, "sites": [["Cu", "4b", 0.2482, 0.1756, 0], ["Cd", "2a", 0, 0.3466, 0.4968], ["Si", "2a", 0, 0.681, 0.9932], ["S", "2a", 0, 0.3581, 0.9038], ["S", "2a", 0, 0.7091, 0.3362], ["S", "4b", 0.2242, 0.841, 0.8647]], "relaxed_in": "r²SCAN+D3", "starting_structure": "a calculated one from the Materials Project", "before_relaxation": {"space_group": "Pmn2_1", "cell": {"a": 7.661, "b": 6.495, "c": 6.284}, "sites": [["Cu", "4b", 0.2482, 0.1756, 0], ["Cd", "2a", 0, 0.349, 0.497], ["Si", "2a", 0, 0.6812, 0.993], ["S", "2a", 0, 0.3594, 0.9047], ["S", "2a", 0, 0.7099, 0.3356], ["S", "4b", 0.2239, 0.8411, 0.8655]]}}, "values": {"volume_Å3_per_atom": 18.79, "density_g_per_cm3": 4.37, "formation_energy_eV_per_atom": -0.637, "band_gap_eV": 1.51, "least_direct_gap_eV": 1.51, "magnetic_order": "none"}, "notes_on_the_results": {"notes": ["Relaxed Cu₂CdSiS₄: space group Pmn2_1, 16 atoms in the primitive cell, 18.79 Å³ per atom, 4.37 g/cm³", "Neighbours: Cu has 4 S (2 at 2.28, 1 at 2.29 and 1 at 2.31 Å) [CuS₄ tetrahedron, angles 102 to 114°]. Cd has 4 S (1 at 2.52, 1 at 2.53 and 2 at 2.54 Å) [CdS₄ tetrahedron]. Si has 4 S at 2.14 Å [SiS₄ tetrahedron, angles 105 to 111°]. S1 has 1 Si at 2.14 Å, 2 Cu at 2.29 Å and 1 Cd at 2.53 Å. S2 has 1 Si at 2.14 Å, 2 Cu at 2.28 Å and 1 Cd at 2.52 Å. S3 has 1 Si at 2.14 Å, 2 Cu at 2.28 and 2.31 Å and 1 Cd at 2.54 Å. The shortest Cu–Cd distance is 3.60 Å, Cu–Si 3.68 Å, Cd–Si 3.75 Å and Cu–Cu 3.76 Å.", "Formation energy: −0.637 eV per atom, from fcc Cu (space group Fm-3m), hcp Cd (space group P6_3/mmc), Si (space group Fd-3m) and orthorhombic S₈ (space group Fddd).", "Magnetism: no moments survive from a start with parallel spins.", "Band gap (r²SCAN+D3): 1.51 eV, direct, at Γ."]}, "run_times": {"this_calculation": ["r²SCAN+D3 single point, 2 runs (16 atoms): 20 s (36 k-points, spin-polarised) and 27 s (150 k-points) on 4 vCPUs (AMD EPYC).", "r²SCAN+D3 relaxation (16 atoms, 36 k-points, 6 steps): 31 s on 4 vCPUs (AMD EPYC).", "r²SCAN+D3 single point with band energies (16 atoms, 36 k-points, bands at 72 k-points): 16 s on 16 vCPUs (AMD EPYC).", "r²SCAN+D3 single point with band energies (16 atoms, 36 k-points, bands at 4 k-points): 12 s on 4 vCPUs (AMD EPYC).", "s-dftd3, D3 dispersion energies at several volumes (16 atoms): 1 s on 4 vCPUs (AMD EPYC).", "Together these used 10 vCPU-minutes."]}}